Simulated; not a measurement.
{"formula": "KPH2S2", "space_group": "C2/c", "property": "refractive index and optical absorption", "method": {"name": "r²SCAN by independent particles, moved to HSE06's gap, without excitons, local fields, phonons or spin–orbit coupling", "program": "dft", "known_error": "In our tests on 54 crystals with direct gaps over 1.2 eV, it missed the refractive index measured below the gap by 3% on average, while Abbe numbers were about a quarter too high, and absorption near the edge was often only half the measured."}, "notes": ["Local fields, which are strong in a molecule or a molecular ion, would lower the index most along its bonds, and can halve the birefringence.", "Coordinates of k are in the reciprocal axes of the conventional cell.", "The remaining notes are on the crystal's structure and ground state.", "The gap in r²SCAN is typically 20 to 30% too narrow, by our tests."], "caution": "The crystal's structure or ground state is in some doubt; see the notes after the results.", "values": {"refractive_index_at_long_wavelengths": 1.79, "electronic_permittivity": 3.19, "refractive_index_at_589_nm": 1.83, "refractive_index_at_589_nm_by_polarisation": {"at 42° from c": 1.7, "along b": 1.78, "at 14° from a": 1.98}, "birefringence_at_long_wavelengths": 0.253, "birefringence_at_589_nm": 0.281, "abbe_number": 27, "onset_of_direct_absorption_at_1_per_μm_eV": 4.69, "onset_above_band_gap_eV": 0.12, "onset_of_direct_absorption_at_10_per_μm_eV": 5.15, "direct_absorption_at_589_nm_per_μm": 0, "efficiency_of_an_ideal_solar_cell_0.5_μm_thick_by_direct_absorption_percent": 0.0}, "structure": {"cell": {"a": 9.005, "b": 8.418, "c": 7.9, "beta": 117.35}, "sites": [["K", "4e", 0, 0.1096, 0.25], ["P", "4e", 0, 0.6623, 0.25], ["H", "8f", 0.0892, 0.4442, 0.9013], ["S", "8f", 0.1629, 0.2153, 0.6949]], "relaxed_in": "r²SCAN", "starting_structure": "a calculated one, made by putting other elements into a structure from the Materials Project or the Crystallography Open Database and relaxing it with the learned potential PET-OMat"}, "ground_state": {"method": "r²SCAN", "program": "dft", "energy_above_hull_meV_per_atom": 0, "magnetic_order": "none"}, "notes_on_the_results": {"notes": ["Every transition is moved up by 0.72 eV, which makes the least direct gap 4.68 eV, as in HSE06. The band gap in HSE06 is 4.57 eV, and without phonons nothing is absorbed between the two.", "The transition across r²SCAN's least direct gap, at the zone-boundary point k = (0, 1, 0), is weak: its Kane energy 2|p|²/m is 0.70 eV, as a mean over polarisations. That is summed over the 2 transitions within about 0.03 eV of the lowest. The first transition at that point whose mean Kane energy is 1 eV or more lies 1.13 eV higher.", "Some polarisation reaches 1 per μm at 4.68 eV, and at 4.97 eV all of them do, a spread of 0.29 eV. The first polarisation lies at 19° from c and the last at 53° from a, 84° apart.", "Up to 12 eV, the mean ε₂, smoothed by 0.1 eV, has peaks of 3.9 at 6.4 eV and 5.0 at 8.9 eV.", "The onsets share the error of HSE06's gap. In our tests on crystals other than halides to which it gave 4 to 6 eV, HSE06 missed 14 measured band gaps by 0.4 eV on average, nearly always too narrow, and 28 edges of absorption by as much, either way.", "The remaining notes are on the crystal's structure and ground state.", "The crystal's relaxation moved far from the starting structure."]}, "run_times": {"this_property": ["HSE06 single point with band energies (12 atoms, 3×3×3 k-mesh, bands at 7 k-points): 13 s on 16 vCPUs (Intel Xeon).", "r²SCAN single point with independent-particle optics (12 atoms, 60 k-points, 30-point k-mesh for the optics, 79 bands, k·p interpolation between the k-points): 33 s on 4 vCPUs (Intel Xeon).", "r²SCAN single point with independent-particle optics (12 atoms, 60 k-points, 1 k-point for the optics, 27 empty bands): 12 s on 4 vCPUs (Intel Xeon).", "Together these used 6.5 vCPU-minutes."]}}